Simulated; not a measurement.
{"material": "AlAs₀.₃₇₅Sb₀.₆₂₅/CdS₀.₅Se₀.₄₃₇₅Te₀.₀₆₂₅ on InP(110)", "family": "junctions between semiconductors of different families", "design": {"substrate": "InP", "face": "110", "first": "AlAs0.375Sb0.625", "second": "CdS0.5Se0.4375Te0.0625"}, "junction": "AlAs₀.₃₇₅Sb₀.₆₂₅/CdS₀.₅Se₀.₄₃₇₅Te₀.₀₆₂₅ on InP(110)", "substrate": "InP", "face": "110", "method": "VASP. Each layer is strained to the substrate's lattice and relaxed in r²SCAN+rVV10. Its band edges are HSE06's, plus the shift that spin–orbit coupling gives the valence edge in r²SCAN. A superlattice of the two, relaxed in r²SCAN, lines them up. An alloy's conduction edge is the centre of its lowest unfolded valley. Its valence edge comes from the centre of its cell's three top levels, split again by the standard three-band formula, with its parents' calculated splitting under this strain and the cell's own strength of spin–orbit coupling.", "check_against_measurements": {"summary": "Against 14 measured junctions between families, the barrier for holes missed by 0.38 eV on average and by up to 0.75. Ten have germanium or its tin alloy as one side, six of them from one laboratory, and all ten steps came out too large in size. Only two join a III–V to a II–VI, and both came out about 0.2 eV too small. The other two, with silicon and copper chloride, came out 0.6 eV too small, and silicon-rich layers were left out of these rules after that was seen. Ten were measured on (001), where the offset depends on the interface's make-up, and all were calculated on (110). Barriers for electrons missed by 0.34 on average, their changes were no better than predicting none, and the gaps weren't scored.", "properties": {"barrier for holes": {"bar": "missed, with values 0.38 eV off on average against a bar of 0.34, though its error in a change is 0.17 where predicting no change has 0.49", "least_change_taken_as_resolved": "0.65 eV"}}, "failed": {"barrier for electrons": "an error in a change of 0.34 eV, against a bar of 0.17 and 0.33 for predicting no change"}}, "limits": "The atoms are at rest and the interfaces abrupt. Each layer is taken as coherent and uniform, whether or not it could be grown so. This method's gaps are mostly too small, by up to about 0.3 eV in cubic III–V compounds, 0.5 in cubic II–VI ones and 0.9 in ZnO, so it can close a narrow gap that is really open. Real interfaces between families mix and dope each other, which is left out. Against the centre of the top levels in cells of 256 atoms, in r²SCAN without spin–orbit coupling, an alloy's valence edge was mostly within 0.04 eV, but up to 0.12 too low in alloys of very unlike anions, whose highest, partly localised level lay up to 0.18 above it. The small cell also mixes the valleys, so the conduction edge can lie 0.3 eV above the cell's lowest level, and is then uncertain by about 0.1.", "definition": "A barrier is the step in energy that a carrier meets in passing from the first layer into the second, as the mean of the superlattice's two interfaces. For electrons it is the second layer's conduction edge less the first's, and for holes the first layer's valence edge less the second's.", "barriers_eV": {"HSE06": {"electrons": -0.928, "holes": 1.133}, "HSE06 with spin–orbit coupling": {"electrons": -0.928, "holes": 1.202}}, "alignment_as_calculated": "of type II, with electrons in the second layer and holes in the first, whose edges lie 0.35 eV apart (within the method's error of touching)", "first_layer": {"material": "AlAs0.375Sb0.625", "cell": "one special quasirandom structure of 32 atoms", "unstrained_a_by_Vegards_law_A": 5.977, "mean_strain_in_plane_percent": -1.54, "strain_along_growth_axis_percent": 1.05, "mean_tensile_stress_in_plane_GPa": -2.0, "mean_bond_lengths_A": {"Al–As": 2.478, "Al–Sb": 2.631}, "band_gap_eV": {"HSE06": 1.431, "HSE06 with spin–orbit coupling": 1.28}, "HSE06_valleys_above_conduction_edge_eV": {"X": [0.19, 0.19, 0.0], "Δ": [0.27, 0.27, 0.09], "L": [0.72, 0.73, 0.48, 0.48], "Γ": [0.8]}, "splitting_of_top_two_valence_bands_from_its_parents_under_this_strain_eV": 0.122, "small_cells_own_highest_level_above_the_valence_edge_eV": 0.037, "structure_before_relaxing": {"cell_A": [[8.323, 0.0, 0.0], [0.0, 11.77, 0.0], [0.0, 0.0, 8.532]], "symbols": ["Al", "As", "Al", "As", "Al", "Sb", "Al", "As", "Al", "Sb", "Al", "Sb", "Al", "Sb", "Al", "As", "Al", "As", "Al", "Sb", "Al", "Sb", "Al", "As", "Al", "Sb", "Al", "Sb", "Al", "Sb", "Al", "Sb"], "positions_A": [[0.0, 0.0, 1.066], [0.0, 1.471, 3.199], [2.081, 2.942, 3.199], [2.081, 4.414, 1.066], [0.0, 0.0, 5.332], [0.0, 1.471, 7.465], [2.081, 2.942, 7.465], [2.081, 4.414, 5.332], [0.0, 5.885, 1.066], [0.0, 7.356, 3.199], [2.081, 8.828, 3.199], [2.081, 10.299, 1.066], [0.0, 5.885, 5.332], [0.0, 7.356, 7.465], [2.081, 8.828, 7.465], [2.081, 10.299, 5.332], [4.161, 0.0, 1.066], [4.161, 1.471, 3.199], [6.242, 2.942, 3.199], [6.242, 4.414, 1.066], [4.161, 0.0, 5.332], [4.161, 1.471, 7.465], [6.242, 2.942, 7.465], [6.242, 4.414, 5.332], [4.161, 5.885, 1.066], [4.161, 7.356, 3.199], [6.242, 8.828, 3.199], [6.242, 10.299, 1.066], [4.161, 5.885, 5.332], [4.161, 7.356, 7.465], [6.242, 8.828, 7.465], [6.242, 10.299, 5.332]]}, "structure_after_relaxing": {"cell_A": [[8.323, 0.0, 0.0], [0.0, 11.77, 0.0], [0.0, 0.0, 8.541]], "symbols": ["Al", "As", "Al", "As", "Al", "Sb", "Al", "As", "Al", "Sb", "Al", "Sb", "Al", "Sb", "Al", "As", "Al", "As", "Al", "Sb", "Al", "Sb", "Al", "As", "Al", "Sb", "Al", "Sb", "Al", "Sb", "Al", "Sb"], "positions_A": [[0.007, 0.162, 1.191], [0.033, 1.535, 3.249], [2.081, 2.949, 3.22], [2.081, 4.324, 1.108], [0.113, 0.049, 5.23], [0.034, 1.5, 7.445], [2.081, 3.112, 7.473], [2.081, 4.337, 5.308], [0.126, 5.802, 1.078], [0.042, 7.282, 3.237], [2.081, 8.907, 3.321], [2.081, 10.336, 1.094], [0.007, 5.692, 5.32], [0.04, 7.288, 7.434], [2.081, 8.953, 7.343], [2.081, 10.358, 5.298], [4.154, 0.162, 1.191], [4.128, 1.535, 3.249], [6.242, 2.853, 3.311], [6.242, 4.347, 1.096], [4.049, 0.049, 5.23], [4.127, 1.5, 7.445], [6.242, 3.015, 7.347], [6.242, 4.348, 5.288], [4.035, 5.802, 1.078], [4.119, 7.282, 3.237], [6.242, 8.784, 3.204], [6.242, 10.35, 1.103], [4.154, 5.692, 5.32], [4.122, 7.288, 7.434], [6.242, 8.838, 7.472], [6.242, 10.35, 5.305]]}}, "second_layer": {"material": "CdS0.5Se0.4375Te0.0625", "cell": "one special quasirandom structure of 32 atoms", "unstrained_a_by_Vegards_law_A": 6.015, "mean_strain_in_plane_percent": -2.16, "strain_along_growth_axis_percent": 2.33, "mean_tensile_stress_in_plane_GPa": -1.6, "mean_bond_lengths_A": {"Cd–S": 2.534, "Cd–Se": 2.631, "Cd–Te": 2.76}, "band_gap_eV": {"HSE06": 1.637, "HSE06 with spin–orbit coupling": 1.555}, "HSE06_valleys_above_conduction_edge_eV": {"Γ": [0.0], "L": [1.99, 1.99, 1.68, 1.68], "X": [2.31, 2.31, 2.08], "Δ": [2.41, 2.41, 2.18]}, "splitting_of_top_two_valence_bands_from_its_parents_under_this_strain_eV": 0.098, "small_cells_own_highest_level_above_the_valence_edge_eV": -0.017, "structure_before_relaxing": {"cell_A": [[8.323, 0.0, 0.0], [0.0, 11.77, 0.0], [0.0, 0.0, 8.619]], "symbols": ["Cd", "S", "Cd", "S", "Cd", "S", "Cd", "S", "Cd", "Se", "Cd", "S", "Cd", "S", "Cd", "Se", "Cd", "Se", "Cd", "S", "Cd", "S", "Cd", "Se", "Cd", "Se", "Cd", "Te", "Cd", "Se", "Cd", "Se"], "positions_A": [[0.0, 0.0, 1.077], [0.0, 1.471, 3.232], [2.081, 2.942, 3.232], [2.081, 4.414, 1.077], [0.0, 0.0, 5.387], [0.0, 1.471, 7.541], [2.081, 2.942, 7.541], [2.081, 4.414, 5.387], [0.0, 5.885, 1.077], [0.0, 7.356, 3.232], [2.081, 8.828, 3.232], [2.081, 10.299, 1.077], [0.0, 5.885, 5.387], [0.0, 7.356, 7.541], [2.081, 8.828, 7.541], [2.081, 10.299, 5.387], [4.161, 0.0, 1.077], [4.161, 1.471, 3.232], [6.242, 2.942, 3.232], [6.242, 4.414, 1.077], [4.161, 0.0, 5.387], [4.161, 1.471, 7.541], [6.242, 2.942, 7.541], [6.242, 4.414, 5.387], [4.161, 5.885, 1.077], [4.161, 7.356, 3.232], [6.242, 8.828, 3.232], [6.242, 10.299, 1.077], [4.161, 5.885, 5.387], [4.161, 7.356, 7.541], [6.242, 8.828, 7.541], [6.242, 10.299, 5.387]]}, "structure_after_relaxing": {"cell_A": [[8.323, 0.0, 0.0], [0.0, 11.77, 0.0], [0.0, 0.0, 8.704]], "symbols": ["Cd", "S", "Cd", "S", "Cd", "S", "Cd", "S", "Cd", "Se", "Cd", "S", "Cd", "S", "Cd", "Se", "Cd", "Se", "Cd", "S", "Cd", "S", "Cd", "Se", "Cd", "Se", "Cd", "Te", "Cd", "Se", "Cd", "Se"], "positions_A": [[0.134, 0.196, 1.092], [0.041, 1.508, 3.264], [2.024, 3.078, 3.266], [2.058, 4.35, 1.067], [0.018, 0.181, 5.438], [0.038, 1.504, 7.618], [2.074, 3.008, 7.613], [2.054, 4.333, 5.46], [-0.0, 5.84, 1.022], [0.051, 7.248, 3.257], [2.075, 8.937, 3.191], [2.051, 10.312, 1.065], [0.069, 5.885, 5.506], [0.054, 7.26, 7.625], [2.02, 8.868, 7.684], [2.058, 10.291, 5.458], [4.016, 0.125, 1.019], [4.126, 1.503, 3.264], [6.303, 2.973, 3.195], [6.268, 4.348, 1.064], [4.148, 0.106, 5.51], [4.124, 1.522, 7.617], [6.249, 2.902, 7.681], [6.266, 4.334, 5.46], [4.165, 5.764, 1.084], [4.107, 7.255, 3.254], [6.242, 8.764, 3.368], [6.259, 10.296, 1.071], [4.093, 5.808, 5.44], [4.113, 7.262, 7.623], [6.306, 8.694, 7.523], [6.268, 10.324, 5.468]]}}, "superlattice_before_relaxing": {"cell_A": [[8.323, 0.0, 0.0], [0.0, 11.77, 0.0], [0.0, 0.0, 34.491]], "symbols": ["Al", "As", "Al", "As", "Al", "Sb", "Al", "As", "Al", "Sb", "Al", "Sb", "Al", "Sb", "Al", "As", "Al", "As", "Al", "Sb", "Al", "Sb", "Al", "As", "Al", "Sb", "Al", "Sb", "Al", "Sb", "Al", "Sb", "Al", "As", "Al", "As", "Al", "Sb", "Al", "As", "Al", "Sb", "Al", "Sb", "Al", "Sb", "Al", "As", "Al", "As", "Al", "Sb", "Al", "Sb", "Al", "As", "Al", "Sb", "Al", "Sb", "Al", "Sb", "Al", "Sb", "Cd", "S", "Cd", "S", "Cd", "S", "Cd", "S", "Cd", "Se", "Cd", "S", "Cd", "S", "Cd", "Se", "Cd", "Se", "Cd", "S", "Cd", "S", "Cd", "Se", "Cd", "Se", "Cd", "Te", "Cd", "Se", "Cd", "Se", "Cd", "S", "Cd", "S", "Cd", "S", "Cd", "S", "Cd", "Se", "Cd", "S", "Cd", "S", "Cd", "Se", "Cd", "Se", "Cd", "S", "Cd", "S", "Cd", "Se", "Cd", "Se", "Cd", "Te", "Cd", "Se", "Cd", "Se"], "positions_A": [[0.007, 0.162, 1.191], [0.033, 1.535, 3.249], [2.081, 2.949, 3.22], [2.081, 4.324, 1.108], [0.113, 0.049, 5.23], [0.034, 1.5, 7.445], [2.081, 3.112, 7.473], [2.081, 4.337, 5.308], [0.126, 5.802, 1.078], [0.042, 7.282, 3.237], [2.081, 8.907, 3.321], [2.081, 10.336, 1.094], [0.007, 5.692, 5.32], [0.04, 7.288, 7.434], [2.081, 8.953, 7.343], [2.081, 10.358, 5.298], [4.154, 0.162, 1.191], [4.128, 1.535, 3.249], [6.242, 2.853, 3.311], [6.242, 4.347, 1.096], [4.049, 0.049, 5.23], [4.127, 1.5, 7.445], [6.242, 3.015, 7.347], [6.242, 4.348, 5.288], [4.035, 5.802, 1.078], [4.119, 7.282, 3.237], [6.242, 8.784, 3.204], [6.242, 10.35, 1.103], [4.154, 5.692, 5.32], [4.122, 7.288, 7.434], [6.242, 8.838, 7.472], [6.242, 10.35, 5.305], [0.007, 0.162, 9.732], [0.033, 1.535, 11.79], [2.081, 2.949, 11.761], [2.081, 4.324, 9.649], [0.113, 0.049, 13.771], [0.034, 1.5, 15.986], [2.081, 3.112, 16.014], [2.081, 4.337, 13.849], [0.126, 5.802, 9.62], [0.042, 7.282, 11.778], [2.081, 8.907, 11.863], [2.081, 10.336, 9.635], [0.007, 5.692, 13.861], [0.04, 7.288, 15.975], [2.081, 8.953, 15.884], [2.081, 10.358, 13.839], [4.154, 0.162, 9.732], [4.128, 1.535, 11.79], [6.242, 2.853, 11.853], [6.242, 4.347, 9.637], [4.049, 0.049, 13.771], [4.127, 1.5, 15.986], [6.242, 3.015, 15.888], [6.242, 4.348, 13.83], [4.035, 5.802, 9.62], [4.119, 7.282, 11.778], [6.242, 8.784, 11.746], [6.242, 10.35, 9.644], [4.154, 5.692, 13.861], [4.122, 7.288, 15.975], [6.242, 8.838, 16.013], [6.242, 10.35, 13.846], [0.134, 0.196, 18.174], [0.041, 1.508, 20.346], [2.024, 3.078, 20.348], [2.058, 4.35, 18.149], [0.018, 0.181, 22.521], [0.038, 1.504, 24.7], [2.074, 3.008, 24.695], [2.054, 4.333, 22.543], [8.323, 5.84, 18.104], [0.051, 7.248, 20.339], [2.075, 8.937, 20.274], [2.051, 10.312, 18.147], [0.069, 5.885, 22.589], [0.054, 7.26, 24.707], [2.02, 8.868, 24.767], [2.058, 10.291, 22.541], [4.016, 0.125, 18.102], [4.126, 1.503, 20.347], [6.303, 2.973, 20.277], [6.268, 4.348, 18.146], [4.148, 0.106, 22.593], [4.124, 1.522, 24.699], [6.249, 2.902, 24.764], [6.266, 4.334, 22.542], [4.165, 5.764, 18.167], [4.107, 7.255, 20.336], [6.242, 8.764, 20.451], [6.259, 10.296, 18.153], [4.093, 5.808, 22.523], [4.113, 7.262, 24.706], [6.306, 8.694, 24.606], [6.268, 10.324, 22.55], [0.134, 0.196, 26.879], [0.041, 1.508, 29.05], [2.024, 3.078, 29.053], [2.058, 4.35, 26.854], [0.018, 0.181, 31.225], [0.038, 1.504, 33.405], [2.074, 3.008, 33.4], [2.054, 4.333, 31.247], [8.323, 5.84, 26.809], [0.051, 7.248, 29.043], [2.075, 8.937, 28.978], [2.051, 10.312, 26.851], [0.069, 5.885, 31.293], [0.054, 7.26, 33.412], [2.02, 8.868, 33.471], [2.058, 10.291, 31.245], [4.016, 0.125, 26.806], [4.126, 1.503, 29.051], [6.303, 2.973, 28.982], [6.268, 4.348, 26.85], [4.148, 0.106, 31.297], [4.124, 1.522, 33.403], [6.249, 2.902, 33.468], [6.266, 4.334, 31.246], [4.165, 5.764, 26.871], [4.107, 7.255, 29.041], [6.242, 8.764, 29.155], [6.259, 10.296, 26.858], [4.093, 5.808, 31.227], [4.113, 7.262, 33.41], [6.306, 8.694, 33.31], [6.268, 10.324, 31.255]]}, "superlattice_after_relaxing": {"cell_A": [[8.323, 0.0, 0.0], [0.0, 11.77, 0.0], [0.0, 0.0, 34.491]], "symbols": ["Al", "As", "Al", "As", "Al", "Sb", "Al", "As", "Al", "Sb", "Al", "Sb", "Al", "Sb", "Al", "As", "Al", "As", "Al", "Sb", "Al", "Sb", "Al", "As", "Al", "Sb", "Al", "Sb", "Al", "Sb", "Al", "Sb", "Al", "As", "Al", "As", "Al", "Sb", "Al", "As", "Al", "Sb", "Al", "Sb", "Al", "Sb", "Al", "As", "Al", "As", "Al", "Sb", "Al", "Sb", "Al", "As", "Al", "Sb", "Al", "Sb", "Al", "Sb", "Al", "Sb", "Cd", "S", "Cd", "S", "Cd", "S", "Cd", "S", "Cd", "Se", "Cd", "S", "Cd", "S", "Cd", "Se", "Cd", "Se", "Cd", "S", "Cd", "S", "Cd", "Se", "Cd", "Se", "Cd", "Te", "Cd", "Se", "Cd", "Se", "Cd", "S", "Cd", "S", "Cd", "S", "Cd", "S", "Cd", "Se", "Cd", "S", "Cd", "S", "Cd", "Se", "Cd", "Se", "Cd", "S", "Cd", "S", "Cd", "Se", "Cd", "Se", "Cd", "Te", "Cd", "Se", "Cd", "Se"], "positions_A": [[0.011, 0.329, 1.085], [0.033, 1.704, 3.174], [2.075, 3.131, 3.243], [2.067, 4.491, 1.167], [0.11, 0.223, 5.171], [0.034, 1.678, 7.395], [2.079, 3.294, 7.456], [2.08, 4.529, 5.304], [0.11, 5.935, 0.973], [0.038, 7.464, 3.127], [2.077, 9.091, 3.355], [2.075, 10.524, 1.156], [0.003, 5.882, 5.243], [0.038, 7.467, 7.375], [2.08, 9.133, 7.365], [2.081, 10.537, 5.324], [4.149, 0.319, 1.086], [4.126, 1.707, 3.166], [6.245, 3.025, 3.347], [6.251, 4.483, 1.15], [4.049, 0.228, 5.166], [4.124, 1.68, 7.391], [6.242, 3.198, 7.364], [6.241, 4.53, 5.306], [4.048, 5.896, 1.027], [4.121, 7.467, 3.145], [6.243, 8.986, 3.199], [6.247, 10.546, 1.103], [4.156, 5.884, 5.255], [4.121, 7.467, 7.386], [6.241, 9.014, 7.467], [6.24, 10.527, 5.307], [0.008, 0.34, 9.687], [0.031, 1.715, 11.742], [2.08, 3.126, 11.735], [2.078, 4.506, 9.627], [0.113, 0.244, 13.726], [0.031, 1.671, 15.937], [2.076, 3.249, 15.973], [2.081, 4.507, 13.824], [0.126, 5.985, 9.569], [0.043, 7.462, 11.733], [2.08, 9.091, 11.914], [2.079, 10.51, 9.665], [0.01, 5.858, 13.805], [0.051, 7.441, 15.903], [2.075, 9.101, 15.958], [2.081, 10.546, 13.908], [4.151, 0.34, 9.679], [4.129, 1.716, 11.732], [6.241, 3.038, 11.882], [6.242, 4.531, 9.657], [4.046, 0.25, 13.717], [4.131, 1.683, 15.92], [6.247, 3.186, 15.995], [6.241, 4.511, 13.898], [4.032, 5.982, 9.576], [4.116, 7.461, 11.737], [6.241, 8.966, 11.736], [6.241, 10.529, 9.631], [4.15, 5.862, 13.812], [4.109, 7.447, 15.912], [6.245, 8.915, 15.898], [6.239, 10.55, 13.831], [0.143, 0.087, 18.155], [0.045, 1.341, 20.372], [2.031, 2.904, 20.28], [2.073, 4.263, 18.06], [0.024, 0.005, 22.548], [0.038, 1.308, 24.739], [2.074, 2.814, 24.711], [2.053, 4.114, 22.532], [8.321, 5.807, 18.088], [0.059, 7.041, 20.422], [2.077, 8.716, 20.196], [2.064, 10.126, 18.03], [0.07, 5.665, 22.663], [0.054, 7.072, 24.756], [2.023, 8.687, 24.719], [2.056, 10.101, 22.475], [4.015, 0.034, 18.084], [4.121, 1.325, 20.388], [6.295, 2.78, 20.18], [6.251, 4.249, 18.046], [4.141, -0.079, 22.637], [4.125, 1.325, 24.75], [6.249, 2.714, 24.733], [6.268, 4.12, 22.491], [4.164, 5.785, 18.078], [4.099, 7.044, 20.394], [6.239, 8.531, 20.476], [6.254, 10.147, 18.212], [4.091, 5.588, 22.578], [4.117, 7.073, 24.737], [6.308, 8.52, 24.616], [6.269, 10.144, 22.551], [0.132, 0.002, 26.927], [0.044, 1.308, 29.11], [2.029, 2.884, 29.099], [2.061, 4.149, 26.887], [0.016, -0.035, 31.293], [0.042, 1.345, 33.502], [2.076, 2.935, 33.581], [2.054, 4.122, 31.317], [8.325, 5.648, 26.863], [0.055, 7.047, 29.108], [2.076, 8.737, 28.94], [2.055, 10.121, 26.823], [0.066, 5.676, 31.365], [0.046, 7.112, 33.495], [2.023, 8.791, 33.529], [2.055, 10.086, 31.212], [4.024, -0.062, 26.872], [4.126, 1.295, 29.137], [6.3, 2.763, 28.952], [6.266, 4.153, 26.834], [4.15, -0.123, 31.394], [4.119, 1.352, 33.52], [6.245, 2.806, 33.496], [6.269, 4.131, 31.209], [4.165, 5.578, 26.911], [4.105, 7.055, 29.093], [6.244, 8.565, 29.201], [6.261, 10.094, 26.897], [4.095, 5.595, 31.282], [4.131, 7.139, 33.444], [6.314, 8.706, 33.577], [6.273, 10.106, 31.32]]}, "run_times": ["r²SCAN+rVV10 relaxation of a strained layer in VASP, 2 runs (32 atoms): 1,399 to 2,839 s each on 16 vCPUs (AMD EPYC).", "r²SCAN and HSE06 levels of a strained layer in VASP, 2 runs (32 atoms): 687 to 4,017 s each on 16 vCPUs (AMD EPYC).", "r²SCAN levels of a strained layer, without and with spin–orbit coupling, in VASP, 2 runs (32 atoms): 517 to 854 s each on 16 vCPUs (AMD EPYC, Intel Xeon).", "r²SCAN relaxation of the superlattice in VASP, 2 runs (128 atoms): 1,373 to 4,782 s each on 60 vCPUs (AMD EPYC, Intel Xeon)."]}